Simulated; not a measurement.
{"material": "amorphous Si₄O₅N₂", "defect": "interstitial Li", "method": "These results are calculated by density functional theory, in the hybrid HSE06 unless a key names another functional. The film is modelled by 6 periodic cells, with no surface, which were chosen from 32 for a low energy, a wide gap and few dangling bonds. First learned NEP potentials quenched them from the melt at about 4 K/ps and a chosen density, with springs against gas molecules, and the learned PET-MAD-S 1.6 annealed those. r²SCAN then aged each by keeping whichever of over 100 local disturbances lowered it, and r²SCAN+rVV10 relaxed it to zero stress. Plain r²SCAN then relaxed its atoms once more. Each site is a random hollow of a cell. The film only relaxes about the defect, and isn't melted or annealed with it, so an impurity that was there during growth may be bonded otherwise. The search can move the defect by a bond or more, and to another place at each charge. Our plane-wave PAW DFT code relaxed each charge at fixed volume and spin, first in r²SCAN (500 eV) from distorted starts and from the neighbouring charges' structures, and then in HSE06 (450 eV) from the best of those, at the k-point (¼, ¼, ¼), with Γ too for the band edges. Spin–orbit coupling and zero-point motion are left out. Charged cells have Kumagai and Oba's correction, and vertical levels that of Gake et al., both in our own code, with the film's dielectric constants from perturbation theory in r²SCAN, at Γ in one to three of its cells.", "known_error": "In our tests, mostly on vacancies, H and main-group guests in oxides and nitrides, a site's thermodynamic level in HSE06 moved by 0.05 eV in VASP at the same structures (root mean square), by 0.2 in a cell four times as large, and by 0.2 with 60% more starts, which moved a mean of six sites by 0.1. Most hardly moved, and a few by 1 eV or more. Those starts moved HSE06's vertical levels by 0.4 eV, and formation energies in both HSE06 and r²SCAN by 0.2, apart from two sites in Si₃N₄. Where we compared them, HSE06's gaps of such cells lay from about 1.5 eV under measured ones (SiO₂ and AlN) to about 1 over (Nb₂O₅), so whether a level near an edge is in a real film's gap isn't settled.", "check_against_measurements": "We found no measured level of an identified defect in an amorphous nitride. In HSE06, eleven vertical levels in amorphous oxides were 0.9 eV from measured absorption, photoemission and detrapping energies (root mean square), which misses our bar of 0.6, though an absorption also has the attraction that these leave out. The error in a change was 1.2 eV, against 2.1 for predicting none. HSE06's thermodynamic levels in two silicate glasses failed against redox potentials in melts: under 80% of pairs were in order, and changes were worse than predicting none. A melt compensates each charge and these cells don't, and the errors follow the defect's charge, by about 1 eV for each unit.", "warnings": ["Some of these results are doubtful; see the notes after them."], "definitions": "A level is the Fermi level at which two relaxed charges are equal in energy, whatever barrier lies between them. A vertical level keeps the atoms of its first charge, and has no attraction between electron and hole. Each method's edges are its own highest filled and lowest empty levels of the same cell with nothing added. They can be tail states, and they and the film's own traps can lie on the miscoordinated atoms that a fast quench leaves. U is the level at which a charge gains an electron less that at which it loses one. It is given only at sites where every carrier is on or beside the defect, and the spin on the Li changes in both steps with no bond between anions made or broken, so its mean needn't be the difference of the mean levels. A carrier counts as spread if under about half of it lies in a sphere of 15 atoms' volume. So small a cell can't hold a shallow, hydrogen-like state. A state with no unpaired electron is spin-restricted. Each method has its own state of each charge, which is the lowest that it found, except that one with a spread carrier has to be 0.7 eV lower to count, and one with a carrier trapped elsewhere 0.5 eV. Charges that weren't tried can be lower, as the film itself can trap further carriers. A bond is any contact within 0.45 Å of the covalent radii's sum that no third atom bridges at over 80°. Formation energies have the Fermi level at the method's own valence edge, and exchange atoms with bcc Li. They leave out what the glass itself gained, where undoing the defect shows a gain. If the Li held all the change, its formal valence would be the charge. An atom's spin or share is that in its Voronoi cell.", "charges_tried": ["+1", "0"], "site": "6 of 6", "place_angstrom": [2.67, 2.3, 3.38], "the_host_cells_atoms_by_number_of_bonds_in_r2scan": {"N": {"2": 1, "3": 19}, "O": {"2": 50}, "Si": {"3": 1, "4": 39}}, "structure_before_relaxing_made_from_the_r2scan_host": {"lattice_angstrom": [[11.639, 0.125, -0.219], [0.125, 11.409, -0.137], [-0.219, -0.137, 11.221]], "positions_angstrom": {"N1": [8.12, 10.41, 4.03], "N2": [9.36, 0.56, 6.52], "N3": [5.11, 6.68, 9.82], "N4": [4.92, 9.62, 1.82], "N5": [10.39, 4.58, 4.05], "N6": [7.69, 3.04, 0.42], "N7": [8.94, 5.2, 1.93], "N8": [-0.1, 7.8, 9.24], "N9": [3.77, 2.01, 8.81], "N10": [6.03, 2.82, 7.15], "N11": [2.62, 10.43, 1.35], "N12": [6.72, 1.04, 2.52], "N13": [0.15, 7.5, 0.45], "N14": [10.82, 1.34, 8.37], "N15": [5.14, 2.8, 1.83], "N16": [5.77, 8.65, 4.25], "N17": [9.09, 8.79, 10.3], "N18": [6.52, 9.17, 8.76], "N19": [7.24, 10.09, 6.27], "N20": [10.32, 3.21, 6.05], "O21": [1.63, 0.79, 9.92], "O22": [9.0, 10.52, 8.47], "O23": [10.14, 2.74, 1.54], "O24": [1.78, 6.83, 2.58], "O25": [3.99, 0.15, 11.02], "O26": [11.39, 1.98, 3.76], "O27": [6.8, 8.66, 0.02], "O28": [10.94, 6.97, 2.81], "O29": [6.47, 1.94, 9.36], "O30": [1.51, 8.33, 7.02], "O31": [6.81, 4.61, 9.1], "O32": [7.72, 3.83, 5.15], "O33": [6.71, 7.11, 2.31], "O34": [9.65, 4.24, 10.77], "O35": [1.25, 3.5, 5.06], "O36": [3.26, 4.7, 9.05], "O37": [4.26, 7.05, 2.67], "O38": [3.21, 3.71, 6.64], "O39": [8.88, 7.87, 1.41], "O40": [0.13, 2.66, 10.81], "O41": [3.54, 6.96, 7.78], "O42": [3.2, 2.75, 0.05], "O43": [8.24, 10.43, 1.23], "O44": [1.72, 5.82, 6.23], "O45": [9.09, 5.71, 6.29], "O46": [4.17, 9.08, 10.32], "O47": [1.31, 2.94, 8.44], "O48": [11.62, 4.85, 1.42], "O49": [5.34, 0.11, 7.84], "O50": [7.44, 6.06, 0.03], "O51": [4.67, 9.39, 6.62], "O52": [8.29, 7.85, 5.11], "O53": [3.16, 5.06, 4.18], "O54": [0.12, 10.09, -0.1], "O55": [5.31, 2.63, 4.48], "O56": [4.01, 0.62, 3.23], "O57": [0.45, 9.22, 2.4], "O58": [0.14, 0.42, 1.9], "O59": [3.25, 4.86, 1.61], "O60": [8.62, 7.87, 7.78], "O61": [3.39, 7.6, 5.29], "O62": [9.38, 0.69, 2.84], "O63": [10.71, 7.83, 6.32], "O64": [7.2, 1.27, 5.3], "O65": [5.22, 4.52, -0.13], "O66": [11.38, 10.12, 7.49], "O67": [0.38, 5.12, 10.25], "O68": [3.37, 9.87, 4.19], "O69": [2.34, 6.84, 10.17], "O70": [8.63, 2.96, 8.0], "Si71": [11.46, 4.39, -0.17], "Si72": [0.51, 1.89, 9.44], "Si73": [4.17, 3.78, 0.84], "Si74": [3.1, 5.95, 2.8], "Si75": [10.68, 1.49, 2.4], "Si76": [2.38, 4.53, 5.5], "Si77": [6.56, 2.73, 5.54], "Si78": [10.83, 8.68, 10.42], "Si79": [4.06, 10.2, 0.36], "Si80": [3.13, 1.33, 10.28], "Si81": [7.97, 6.51, 1.48], "Si82": [9.78, 2.12, 7.2], "Si83": [5.96, 10.03, 7.37], "Si84": [7.32, 9.12, 4.83], "Si85": [7.12, 3.17, 8.47], "Si86": [9.25, 4.4, 5.37], "Si87": [10.52, 5.41, 2.57], "Si88": [3.54, 6.28, 9.24], "Si89": [11.34, 3.29, 4.67], "Si90": [5.46, 8.11, 2.62], "Si91": [0.43, 7.6, 2.13], "Si92": [8.14, 11.36, 5.52], "Si93": [6.05, 5.34, 10.33], "Si94": [9.06, 3.79, 0.85], "Si95": [4.32, 8.9, 5.12], "Si96": [8.29, 9.09, 8.79], "Si97": [2.52, 7.18, 6.57], "Si98": [2.87, 3.36, 8.21], "Si99": [8.32, 9.03, 0.45], "Si100": [0.73, 6.69, 10.3], "Si101": [0.03, 8.41, 7.64], "Si102": [8.13, 11.3, 2.59], "Si103": [9.18, 7.32, 6.36], "Si104": [0.88, 10.41, 1.33], "Si105": [5.59, 8.34, 9.97], "Si106": [10.26, 11.23, 7.73], "Si107": [6.69, 2.3, 1.39], "Si108": [5.2, 1.7, 3.16], "Si109": [5.31, 1.65, 8.22], "Si110": [3.7, 10.49, 2.74], "Li111": [2.67, 2.3, 3.38]}}, "gap_in_hse06_ev": 5.7, "gap_in_r2scan_ev": 4.69, "levels": [{"charges": "+1/0", "above_valence_edge_in_hse06_ev": 3.96, "below_conduction_edge_in_hse06_ev": 1.74, "above_valence_edge_in_r2scan_ev": 3.18, "notes_on_hse06": ["Here a carrier lies mainly on the film's atoms beyond the defect's first neighbours at charge 0, in a trap that the film has anyway or that the defect made."]}], "states_in_hse06": [{"charge": "+1", "unpaired_electrons": 0, "lowest_of_the_charges_tried_at_fermi_levels": "below 3.96 eV", "formation_energy_in_r2scan_ev": -3.27, "correction_included_in_hse06_ev": 0.43, "bonds_of_the_added_Li": "O at 1.96, O at 2.07 Å", "unpaired_electrons_tried_in_either_method": [0], "starts": {"HSE06": 1, "r²SCAN": 7}, "largest_force_ev_per_angstrom": 0.03, "relaxed_positions_of_atoms_that_moved_over_0.15_angstrom": {"O56": [3.88, 0.72, 3.24], "Li111": [1.8, 1.75, 3.84]}}, {"charge": "0", "unpaired_electrons": 1, "carriers": "some trapped elsewhere in the film", "lowest_of_the_charges_tried_at_fermi_levels": "above 3.96 eV", "formation_energy_in_r2scan_ev": -0.09, "bonds_of_the_added_Li": "O at 2.02, O at 2.09, O at 2.32 Å", "atoms_with_most_spin": [{"atom": "Si107", "spin": 0.62, "from_the_added_atom_angstrom": 5.4, "bonds": "N at 1.61, N at 1.79, N at 1.82 Å"}], "other_minima": [{"uncorrected_energy_over_this_in_hse06_ev": 0.82, "unpaired_electrons": 1, "carriers": "on or beside the defect"}], "unpaired_electrons_tried_in_either_method": [1], "starts": {"HSE06": 3, "r²SCAN": 14}, "largest_force_ev_per_angstrom": 0.037, "relaxed_positions_of_atoms_that_moved_over_0.15_angstrom": {"N6": [7.62, 3.0, 0.58], "O35": [1.34, 3.45, 4.94], "O56": [3.9, 0.73, 3.3], "Si107": [6.52, 1.9, 1.0], "Li111": [1.88, 1.78, 3.79]}}], "notes_on_the_results": {"warnings": ["HSE06 often shares a hole between two O in silica, as at five of our six sites of Al there, where spin resonance finds it on one."]}}